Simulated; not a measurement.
{"formula": "Ti3Ni2Ru", "space_group": "P4/mmm", "property": "orbital make-up of the electronic states", "method": {"name": "r²SCAN, with Löwdin's projections of the states", "program": "our DFT code", "known_error": "In our tests on 61 crystals, our DFT code and VASP agreed within 0.05 eV on a centre and 1 point on a share nine times in ten, but another choice of orbitals often changes a share by 10 to 60% of itself, and typically moves a centre by 0.1 eV, or by 0.3 for an early metal's d and 0.7 for a metal's p."}, "notes": ["Our DFT code projects the states on free atoms' orbitals, made orthogonal by Löwdin's method, and our own script averages over energy, so counts and shares are approximate.", "A shell's centre is the mean energy of the middle 80% of its filled states, over all its element's atoms, and its marks are the means around their 10% and 90% points. Its count includes its share of the bonds, so a formally empty shell has one too.", "Energies are from the Fermi level, and states are counted down to −12 eV, or −17 for Ti 3d. A shell may have gaps between its marks, so its centre is a mean and needn't be a level. Weight in a distant band can pull a mark far out, and the centre too.", "Densities of states are of both spins, and are converged to about 5%, except beside narrow peaks and in dips. Those at the Fermi level are averaged over about 0.1 eV, so beside a steep edge they take in its tail.", "The rest of the states lies in shells that aren't named, such as most elements' outer s, or in no orbital, as between the atoms. Most metals' empty p shells aren't projected on, so their neighbours' counts and shares take in part of that weight."], "caution": "The crystal's structure or ground state is in some doubt; see the notes after the results.", "structure": {"cell": {"a": 3.055, "c": 8.836}, "sites": [["Ti", "1a", 0, 0, 0], ["Ti", "2g", 0, 0, 0.3286], ["Ni", "2h", 0.5, 0.5, 0.1625], ["Ru", "1d", 0.5, 0.5, 0.5]], "relaxed_in": "r²SCAN", "starting_structure": "a calculated one from the Alexandria database"}, "values": {"filled_shells": {"Ti 3d": {"electrons_per_atom": 2.9, "centre_eV": -2.39, "lower_mark_eV": -4.4, "upper_mark_eV": -0.3}, "Ni 3d": {"electrons_per_atom": 8.8, "centre_eV": -2.53, "lower_mark_eV": -3.7, "upper_mark_eV": -1.2}, "Ru 4d": {"electrons_per_atom": 7.4, "centre_eV": -3.14, "lower_mark_eV": -4.6, "upper_mark_eV": -1.7}}, "states_at_the_fermi_level_per_eV_per_atom": 0.84, "mean_states_per_eV_per_atom_in_ranges_from_the_fermi_level": {"−1.5 to 0 eV": 0.64, "−0.3 to 0 eV": 1.02, "0 to 0.3 eV": 0.89, "0 to 1.5 eV": 1.29}, "shares_at_the_fermi_level_percent": {"Ti 3d": 57, "Ni 3d": 26, "Ru 4d": 4, "the rest": 13}, "states_at_the_fermi_level_per_eV_per_atom_of_its_element": {"Ti 3d": 0.95, "Ni 3d": 0.65, "Ru 4d": 0.21}}, "ground_state": {"method": "r²SCAN", "program": "our DFT code", "energy_above_hull_meV_per_atom": 58, "magnetic_order": "antiferromagnetic", "kind_of_order_is_decided_in_this_method": false}, "notes_on_the_results": {"notes": ["Within 1.5 eV of the Fermi level the density of states, per eV and atom and averaged over about 0.1 eV, is highest (1.91) at +1.20 eV. Within 1.5 eV of the Fermi level it is lowest (0.29) at −1.05 eV.", "The remaining notes are on the crystal's structure and ground state.", "The magnetic order is undecided, since the lowest states are too close to rank with confidence. Only some starts reach its moments, and DFT often gives such a metal moments that the real one lacks, so this one's may not be real."]}, "run_times": {"this_property": ["Our DFT code, r²SCAN single point with density of states (12 atoms, 432 k-points, 1,764-point k-mesh for the density of states, spin-polarised): 60 s on 16 vCPUs (AMD EPYC)."]}}